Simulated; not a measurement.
{"property": "adsorption energy", "adsorbate": "N", "adsorbate_name": "nitrogen atom", "adsorbate_formula": "N", "surface": "W(110), with half a layer of O in threefold hollows (2×1)", "series": ["Adsorption of single atoms on W(110), with half a layer of O in threefold hollows (2×1), changing the element", "Adsorption of NHx on W(110), with half a layer of O in threefold hollows (2×1), changing the number of H", "Adsorption of N on metals with adsorbed O, changing the metal, with its usual cover of O"], "definition": "The energy of the slab with one adsorbate, less those of the relaxed clean slab and the free adsorbate, so that a negative one means binding. It has no zero-point, thermal or spin–orbit term.", "method": "Plane-wave PAW DFT, with a dipole correction and Gaussian smearing of 0.2 eV, extrapolated to none. r²SCAN+rVV10 relaxed the slabs at a cutoff of 570 eV with a Γ-centred 3×3 mesh. rev-vdW-DF2, vdW-DF2 and RPBE each relaxed the lowest structure and its references again, with no search of its own (so a looser form may be lower in it) and with the slab scaled to its own lattice, at 510 eV (570 for vdW-DF2). The free adsorbate is in a box, at Γ with 0.01 eV of smearing. The DFT code's cutoffs are the middle of a smooth edge, and its single points have its search for lower electronic states. The slab's runs have no spin, and that with the adsorbate was tested for a magnetic state.", "slab": "The slab was cut from the bulk crystal, with 4 atomic layers. The lowest 2 are held at the bulk's places. Its cell has 64 W and 8 O, and one adsorbate on one side, which is 0.88 per nm².", "search": "The learned potential PET-MAD with D3 and another learned potential proposed poses from 128 starts and 8 further moves. DFT took a few steps in 8 trials, and went on to relax 4. The search didn't look for reactions with the surface or for sites beneath it, which may lie lower. Starts were put in contact, so a barrier may lie between the gas and a structure here.", "known_errors": "This sort of face wasn't checked against measurements. On others r²SCAN+rVV10 mostly bound small adsorbates too strongly, with mean errors of 23% for atoms, radicals and CO on bare metals, 31% for other molecules there and 41% on bare conducting compounds. Against the RPA on its own structures, on Cu, Ru, Mo and TiN, r²SCAN+rVV10 bound molecules more strongly by 0.42 eV on average (44%, in 38 cases), and atoms and radicals by 0.45 eV (12%, in 17). rev-vdW-DF2 did so by 21% and 13%. In 70 random cases, two searches that were at least as thorough as this one differed by over 0.05 eV in five (by up to 1.2 eV, or about 50%), and in a sixth only one of them found a minimum with the molecule whole. So a lower structure is missed in a few per cent or more. In 25 cases, 1.3 to 2 times the area moved the energy by 0.02 eV on average (1%), and 0.19 at most. On ten metallic faces two more held layers moved CO's and O's energies by 0.06 eV on average (2%), and by 0.13 at most.", "adsorption_energy_eV": {"r²SCAN+rVV10": -6.21, "rev-vdW-DF2": -6.43, "vdW-DF2": -5.91, "RPBE": -5.96}, "agreement": "The 4 functionals agree on the sign. They span 0.52 eV, or 8% of r²SCAN+rVV10's value.", "the_same_from_half_of_N2_eV": {"r²SCAN+rVV10": -1.42, "rev-vdW-DF2": -1.27, "vdW-DF2": -0.8, "RPBE": -0.89}, "in_r²SCAN+rVV10": {"geometry": {"about": "A bond here is a distance within 0.4 Å of the sum of two covalent radii, or 0.3 Å with H.", "binding": "It is bonded to 3 W of the surface, in a hollow with no atom of the next layer beneath it. Within the slab 2 W–O bonds opened and 2 W–O bonds formed.", "bonds_to_the_surface": {"adsorbate N to surface W (which had 1 O among its neighbours)": {"ang": [1.95], "bond_index_ICOBI": [0.93]}, "adsorbate N to surface W (which had 2 O among its neighbours)": {"ang": [2.0, 2.08], "bond_index_ICOBI": [0.81, 0.56]}}, "height_of_its_lowest_N_over_the_outermost_O_ang": -0.06, "largest_move_in_the_slab_but_for_H_ang": {"O": 2.84}, "shortest_distance_to_its_periodic_images_ang": 10.95}, "parts_of_the_energy_eV": {"straining_the_slab": 0.71, "joining_the_two_in_those_shapes": -6.92}, "rVV10's_term_within_the_whole_eV": -0.14, "bader_charges_e": {"net_on_the_adsorbate's_atoms": -1.3, "at_its_closest_bonds_before_and_after": {"surface W (which had 1 O among its neighbours)": [0.38, 0.48], "surface W (which had 2 O among its neighbours)": [0.64, 0.79]}}, "work_function_clean_and_covered_eV": [5.13, 5.34], "d_band_centre_of_the_clean_site_from_the_fermi_level_eV": {"W": -0.18}, "moments_muB": {"free_adsorbate": 3.0, "clean_slab": 0.0, "slab_with_the_adsorbate": 0.0, "of_which_on_the_adsorbate_by_hirshfeld": 0.0}, "vibrations": {"about": "Harmonic and unscaled. The slab is fixed. Modes against the surface are rough, and those under 100 cm⁻¹ aren't listed.", "adsorbed_per_cm": [615, 521, 419], "change_of_zero_point_energy_on_adsorption_eV": 0.1}, "other_relaxed_structures": [{"binding": "It is bonded to 3 W of the surface, in a hollow with no atom of the next layer beneath it.", "closest_bonds": ["adsorbate N to surface W (which had 2 O among its neighbours), 1.99 Å", "adsorbate N to surface W (which had 1 O among its neighbours), 1.99 Å"], "energy_from_the_same_zero_eV": -6.21}, {"binding": "It is bonded to 4 W of the surface.", "closest_bonds": ["adsorbate N to surface W (which had 1 O among its neighbours), 1.98 Å", "adsorbate N to surface W (which had 2 O among its neighbours), 2.04 Å"], "energy_from_the_same_zero_eV": -5.89}], "structure": {"about": "In Å, from the slab's nearest atom, with z along the outward normal.", "cell_ang": [[10.951, 0.0, 0.0], [-3.65, 10.325, 0.0], [0.0, 0.0, 25.0]], "adsorbate": ["N 1.30 0.91 1.13"], "nearest_atoms_of_the_slab": ["W 0.00 0.00 0.00", "W 1.81 2.50 0.03", "W 2.80 -0.09 0.10", "O 0.41 3.48 1.17", "O 2.32 -1.77 1.19", "O 4.22 0.89 1.23", "W -0.98 2.59 -0.01", "W 0.95 1.21 -2.19", "W 0.86 -2.57 -0.03", "W 4.44 2.58 0.03"]}}, "as_the_other_functionals_relaxed_it": {"rev-vdW-DF2": {"lattice_longer_by_percent": 0.3, "bond_from_its_N_to_W_ang": 1.96}, "vdW-DF2": {"lattice_longer_by_percent": 2.7, "bond_from_its_N_to_W_ang": 1.98}, "RPBE": {"lattice_longer_by_percent": 1.1, "bond_from_its_N_to_W_ang": 1.97}}, "orbital_levels_from_the_vacuum_eV": {"about": "An empty level within 1.2 eV of the vacuum is left out.", "r²SCAN+rVV10": {"free_adsorbate": {"highest_filled": -8.85, "lowest_empty": -3.11}}}, "runs_below": "They are those on the slab with its adsorbate, and any that ran out of memory. The references' had like inputs, and are left out with their warnings. The first steps were stopped after six on purpose, which the DFT code can call a failure.", "run_times": ["relaxations with a learned potential, and not DFT (73 atoms): 7 s on one shared H100.", "search for poses with the learned potential PET-MAD-S 1.6.0 and D3 (73 atoms): 208 s on 16 vCPUs (Intel Xeon).", "r²SCAN+rVV10 first steps from several poses in the DFT code, 2 runs (73 atoms): 981 to 1,088 s each on 8 vCPUs (AMD EPYC).", "r²SCAN+rVV10 relaxation (73 atoms): 298 s on 8 vCPUs (AMD EPYC).", "r²SCAN+rVV10 forces at displaced structures, for vibrations, in the DFT code (73 atoms): 588 s on 8 vCPUs (AMD EPYC).", "r²SCAN+rVV10 single point (73 atoms): 774 s on 16 vCPUs (AMD EPYC).", "r²SCAN+rVV10 single point, 2 runs (73 atoms): 298 to 325 s each on 8 vCPUs (AMD EPYC).", "run in the DFT code that needed more memory: 485 s on 8 vCPUs (AMD EPYC).", "rev-vdW-DF2 relaxation (73 atoms): 150 s on 8 vCPUs (AMD EPYC).", "rev-vdW-DF2 single point (73 atoms): 107 s on 8 vCPUs (AMD EPYC).", "vdW-DF2 relaxation (73 atoms): 227 s on 8 vCPUs (AMD EPYC).", "vdW-DF2 single point (73 atoms): 101 s on 8 vCPUs (AMD EPYC).", "RPBE relaxation (73 atoms): 201 s on 8 vCPUs (AMD EPYC).", "RPBE single point (73 atoms): 75 s on 8 vCPUs (AMD EPYC)."]}